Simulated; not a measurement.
{"series": "A free film of non-polar orthorhombic (Pbcn) ZrO2 with (100) faces, 6 layers of cations thick, at its crystal's own lattice, with n × (H2O taken up) on each face of the cell", "what_changes": "the number n", "about": "These values are gathered from the members' own records, and the series may have further members that aren't given here. A pair of members is compared in the methods that have both. The methods disagree on it if two put it in opposite orders, each by more than any stated margin, and it's otherwise too close to tell if one is within that margin. Signs are counted likewise. A percentage is null where the mean size is within the margin. Agreement between methods doesn't show that they're right.", "quantities": [{"quantity": "the mean surface energy of its two faces, against free H2O at 0 K, in J/m²", "methods_and_checks": ["Single points, in VASP unless another code is named, on r²SCAN+rVV10 structures that the learned potential PET-MAD searched, at 0 K with static nuclei. One-shot HSE06 is HSE06's energy and levels on r²SCAN+rVV10's orbitals, without self-consistency. r²SCAN+rVV10's adsorption energies of water, with no vibrations, against 10 heats measured on oxides' powders: 39% off on average (our mark is 25%), and 10 are too large in size; the changes between them are 59% off (mark 50%), and 26 of 33 go the right way. This missed our marks. r²SCAN+rVV10's adsorption energies of water and ammonia, with no vibrations, against 6 from thermal desorption off single faces of TiO2 and MgO: 24% off on average (our mark is 25%), and 5 are too large in size; the changes between them are 40% off (mark 50%), and 6 of 6 go the right way. This met our marks. r²SCAN+rVV10's surface energies with water, against 7 measured on powders: 62% off on average (our mark is 25%), and 0 are too large in size; the changes between them are 92% off (mark 50%), and 13 of 17 go the right way. This missed our marks. A search with twice the effort, from another seed, found a lower form, by over 0.02 J/m², in 3 of 34 films with an ending or moved ions that keep their phase. The largest gain was 0.09 J/m², or 8% of their mean surface energy. The records give the forms so found, but a film with no such start may have missed as much."], "members": [{"member": "n = 1", "note": "ZrO2's free Pbcn crystal isn't quite a minimum in r²SCAN+rVV10. It was cut through a plane of cations, which left at least one face grooved or stepped, with its outer plane only partly filled. Its layers here are equal groups of cations in order of their heights as cut, and one may span two planes. It lies on another cut of the crystal than the one that breaks the fewest bonds, on which it ended higher or left its phase. Like films may lie on either cut, and a difference between them can be mainly due to that. The bare film that its change counts from lies on another cut of the crystal, so that change includes rearranging the film from one cut to the other. The bare film that its change counts from is only metastable, 0.59 J/m² over one that has left the phase, in r²SCAN+rVV10.", "r²SCAN+rVV10": 0.895, "r²SCAN": 0.731, "PBEsol": 0.623, "LDA": 0.672, "one-shot HSE06": 0.656, "HSE06": 0.651}, {"member": "n = 2", "note": "ZrO2's free Pbcn crystal isn't quite a minimum in r²SCAN+rVV10. The bare film that its change counts from is only metastable, 0.59 J/m² over one that has left the phase, in r²SCAN+rVV10.", "r²SCAN+rVV10": -0.141, "r²SCAN": -0.161, "PBEsol": -0.161, "LDA": -0.414, "one-shot HSE06": 0.028, "HSE06": 0.02}], "agreement": {"margin": 0.02, "all methods": {"on_each_member's_sign": {"agree": 1, "disagree": 1}, "on_each_pair's_order": {"agree": 1, "disagree": 0}}, "r²SCAN against r²SCAN+rVV10": {"on_each_member's_sign": {"agree": 2, "disagree": 0}, "on_each_pair's_order": {"agree": 1, "disagree": 0}, "mean_difference": -0.092, "mean_absolute_difference_as_percent_of_the_mean_size": 17.8, "mean_absolute_difference_in_changes_between_members_as_percent_of_their_mean_size": 13.9}, "PBEsol against r²SCAN+rVV10": {"on_each_member's_sign": {"agree": 2, "disagree": 0}, "on_each_pair's_order": {"agree": 1, "disagree": 0}, "mean_difference": -0.146, "mean_absolute_difference_as_percent_of_the_mean_size": 28.2, "mean_absolute_difference_in_changes_between_members_as_percent_of_their_mean_size": 24.3}, "LDA against r²SCAN+rVV10": {"on_each_member's_sign": {"agree": 2, "disagree": 0}, "on_each_pair's_order": {"agree": 1, "disagree": 0}, "mean_difference": -0.248, "mean_absolute_difference_as_percent_of_the_mean_size": 47.9, "mean_absolute_difference_in_changes_between_members_as_percent_of_their_mean_size": 4.8}, "one-shot HSE06 against r²SCAN+rVV10": {"on_each_member's_sign": {"agree": 1, "disagree": 1}, "on_each_pair's_order": {"agree": 1, "disagree": 0}, "mean_difference": -0.035, "mean_absolute_difference_as_percent_of_the_mean_size": 39.4, "mean_absolute_difference_in_changes_between_members_as_percent_of_their_mean_size": 39.4}, "HSE06 against r²SCAN+rVV10": {"on_each_member's_sign": {"agree": 1, "disagree": 0, "too_close_to_tell": 1}, "on_each_pair's_order": {"agree": 1, "disagree": 0}, "mean_difference": -0.0415, "mean_absolute_difference_as_percent_of_the_mean_size": 39.1, "mean_absolute_difference_in_changes_between_members_as_percent_of_their_mean_size": 39.1}}}, {"quantity": "the film's energy over the compound's usual crystal, against free H2O at 0 K, in meV per cation", "methods_and_checks": ["Single points, in VASP unless another code is named, on r²SCAN+rVV10 structures that the learned potential PET-MAD searched, at 0 K with static nuclei. One-shot HSE06 is HSE06's energy and levels on r²SCAN+rVV10's orbitals, without self-consistency. r²SCAN+rVV10's adsorption energies of water, with no vibrations, against 10 heats measured on oxides' powders: 39% off on average (our mark is 25%), and 10 are too large in size; the changes between them are 59% off (mark 50%), and 26 of 33 go the right way. This missed our marks. r²SCAN+rVV10's adsorption energies of water and ammonia, with no vibrations, against 6 from thermal desorption off single faces of TiO2 and MgO: 24% off on average (our mark is 25%), and 5 are too large in size; the changes between them are 40% off (mark 50%), and 6 of 6 go the right way. This met our marks. r²SCAN+rVV10's surface energies with water, against 7 measured on powders: 62% off on average (our mark is 25%), and 0 are too large in size; the changes between them are 92% off (mark 50%), and 13 of 17 go the right way. This missed our marks. A search with twice the effort, from another seed, found a lower form, by over 0.02 J/m², in 3 of 34 films with an ending or moved ions that keep their phase. The largest gain was 0.09 J/m², or 8% of their mean surface energy. The records give the forms so found, but a film with no such start may have missed as much."], "members": [{"member": "n = 1", "note": "ZrO2's free Pbcn crystal isn't quite a minimum in r²SCAN+rVV10. It was cut through a plane of cations, which left at least one face grooved or stepped, with its outer plane only partly filled. Its layers here are equal groups of cations in order of their heights as cut, and one may span two planes. It lies on another cut of the crystal than the one that breaks the fewest bonds, on which it ended higher or left its phase. Like films may lie on either cut, and a difference between them can be mainly due to that. The bare film that its change counts from lies on another cut of the crystal, so that change includes rearranging the film from one cut to the other. The bare film that its change counts from is only metastable, 0.59 J/m² over one that has left the phase, in r²SCAN+rVV10.", "r²SCAN+rVV10": 413.4, "r²SCAN": 347.3, "PBEsol": 348.2, "LDA": 401.5, "one-shot HSE06": 307.2, "HSE06": 309.1}, {"member": "n = 2", "note": "ZrO2's free Pbcn crystal isn't quite a minimum in r²SCAN+rVV10. The bare film that its change counts from is only metastable, 0.59 J/m² over one that has left the phase, in r²SCAN+rVV10.", "r²SCAN+rVV10": 99.9, "r²SCAN": 77.1, "PBEsol": 110.7, "LDA": 72.8, "one-shot HSE06": 117.1, "HSE06": 118.1}], "agreement": {"margin": 3.0, "all methods": {"on_each_member's_sign": {"agree": 2, "disagree": 0}, "on_each_pair's_order": {"agree": 1, "disagree": 0}}, "r²SCAN against r²SCAN+rVV10": {"on_each_member's_sign": {"agree": 2, "disagree": 0}, "on_each_pair's_order": {"agree": 1, "disagree": 0}, "mean_difference": -44.4, "mean_absolute_difference_as_percent_of_the_mean_size": 17.3, "mean_absolute_difference_in_changes_between_members_as_percent_of_their_mean_size": 13.8}, "PBEsol against r²SCAN+rVV10": {"on_each_member's_sign": {"agree": 2, "disagree": 0}, "on_each_pair's_order": {"agree": 1, "disagree": 0}, "mean_difference": -27.2, "mean_absolute_difference_as_percent_of_the_mean_size": 14.8, "mean_absolute_difference_in_changes_between_members_as_percent_of_their_mean_size": 24.2}, "LDA against r²SCAN+rVV10": {"on_each_member's_sign": {"agree": 2, "disagree": 0}, "on_each_pair's_order": {"agree": 1, "disagree": 0}, "mean_difference": -19.5, "mean_absolute_difference_as_percent_of_the_mean_size": 7.6, "mean_absolute_difference_in_changes_between_members_as_percent_of_their_mean_size": 4.8}, "one-shot HSE06 against r²SCAN+rVV10": {"on_each_member's_sign": {"agree": 2, "disagree": 0}, "on_each_pair's_order": {"agree": 1, "disagree": 0}, "mean_difference": -44.5, "mean_absolute_difference_as_percent_of_the_mean_size": 24.0, "mean_absolute_difference_in_changes_between_members_as_percent_of_their_mean_size": 39.4}, "HSE06 against r²SCAN+rVV10": {"on_each_member's_sign": {"agree": 2, "disagree": 0}, "on_each_pair's_order": {"agree": 1, "disagree": 0}, "mean_difference": -43.0, "mean_absolute_difference_as_percent_of_the_mean_size": 23.9, "mean_absolute_difference_in_changes_between_members_as_percent_of_their_mean_size": 39.1}}}, {"quantity": "the film's gap, in eV", "methods_and_checks": ["Single points, in VASP unless another code is named, on r²SCAN+rVV10 structures that the learned potential PET-MAD searched, at 0 K with static nuclei. One-shot HSE06 is HSE06's energy and levels on r²SCAN+rVV10's orbitals, without self-consistency. The crystals' ionisation energies in HSE06, one-shot or self-consistent, against 9 from photoemission on oxides and GaN: 7% off on average (our mark is 10%), and 3 are too large in size; the changes between them are 71% off (mark 50%), and 24 of 27 go the right way. This missed our marks. A search with twice the effort, from another seed, found a lower form, by over 0.02 J/m², in 3 of 34 films with an ending or moved ions that keep their phase. The largest gain was 0.09 J/m², or 8% of their mean surface energy. The records give the forms so found, but a film with no such start may have missed as much. With hydrogen on the faces, the levels depend on which of several nearly tied arrangements is lowest. In 33 of our first 94 watered films with several forms, those within 0.1 eV of each other differed by over 0.5 eV in the vacuum's step, and by up to 1.9 eV, or 30% of an ionisation energy. One-shot gaps are wider than self-consistent ones by 10% in TiO2, 32% in CeO2, and within 5% of them in our other compounds that had both."], "members": [{"member": "n = 1", "note": "ZrO2's free Pbcn crystal isn't quite a minimum in r²SCAN+rVV10. It was cut through a plane of cations, which left at least one face grooved or stepped, with its outer plane only partly filled. Its layers here are equal groups of cations in order of their heights as cut, and one may span two planes. It lies on another cut of the crystal than the one that breaks the fewest bonds, on which it ended higher or left its phase. Like films may lie on either cut, and a difference between them can be mainly due to that. The bare film that its change counts from lies on another cut of the crystal, so that change includes rearranging the film from one cut to the other. The bare film that its change counts from is only metastable, 0.59 J/m² over one that has left the phase, in r²SCAN+rVV10.", "r²SCAN+rVV10": 4.74, "one-shot HSE06": 5.98, "HSE06": 5.89}, {"member": "n = 2", "note": "ZrO2's free Pbcn crystal isn't quite a minimum in r²SCAN+rVV10. The bare film that its change counts from is only metastable, 0.59 J/m² over one that has left the phase, in r²SCAN+rVV10.", "r²SCAN+rVV10": 4.85, "one-shot HSE06": 6.15, "HSE06": 6.03}], "agreement": {"margin": 0.05, "all methods": {"on_each_member's_sign": {"agree": 2, "disagree": 0}, "on_each_pair's_order": {"agree": 1, "disagree": 0}}, "one-shot HSE06 against r²SCAN+rVV10": {"on_each_member's_sign": {"agree": 2, "disagree": 0}, "on_each_pair's_order": {"agree": 1, "disagree": 0}, "mean_difference": 1.27, "mean_absolute_difference_as_percent_of_the_mean_size": 26.5, "mean_absolute_difference_in_changes_between_members_as_percent_of_their_mean_size": 54.5}, "HSE06 against r²SCAN+rVV10": {"on_each_member's_sign": {"agree": 2, "disagree": 0}, "on_each_pair's_order": {"agree": 1, "disagree": 0}, "mean_difference": 1.17, "mean_absolute_difference_as_percent_of_the_mean_size": 24.3, "mean_absolute_difference_in_changes_between_members_as_percent_of_their_mean_size": 27.3}}}, {"quantity": "the crystal's ionisation energy through the film's faces, as their mean, in eV", "methods_and_checks": ["Single points, in VASP unless another code is named, on r²SCAN+rVV10 structures that the learned potential PET-MAD searched, at 0 K with static nuclei. One-shot HSE06 is HSE06's energy and levels on r²SCAN+rVV10's orbitals, without self-consistency. The crystals' ionisation energies in HSE06, one-shot or self-consistent, against 9 from photoemission on oxides and GaN: 7% off on average (our mark is 10%), and 3 are too large in size; the changes between them are 71% off (mark 50%), and 24 of 27 go the right way. This missed our marks. A search with twice the effort, from another seed, found a lower form, by over 0.02 J/m², in 3 of 34 films with an ending or moved ions that keep their phase. The largest gain was 0.09 J/m², or 8% of their mean surface energy. The records give the forms so found, but a film with no such start may have missed as much. With hydrogen on the faces, the levels depend on which of several nearly tied arrangements is lowest. In 33 of our first 94 watered films with several forms, those within 0.1 eV of each other differed by over 0.5 eV in the vacuum's step, and by up to 1.9 eV, or 30% of an ionisation energy. One-shot gaps are wider than self-consistent ones by 10% in TiO2, 32% in CeO2, and within 5% of them in our other compounds that had both."], "members": [{"member": "n = 1", "note": "ZrO2's free Pbcn crystal isn't quite a minimum in r²SCAN+rVV10. It was cut through a plane of cations, which left at least one face grooved or stepped, with its outer plane only partly filled. Its layers here are equal groups of cations in order of their heights as cut, and one may span two planes. It lies on another cut of the crystal than the one that breaks the fewest bonds, on which it ended higher or left its phase. Like films may lie on either cut, and a difference between them can be mainly due to that. The bare film that its change counts from lies on another cut of the crystal, so that change includes rearranging the film from one cut to the other. The bare film that its change counts from is only metastable, 0.59 J/m² over one that has left the phase, in r²SCAN+rVV10.", "r²SCAN+rVV10": 6.39, "one-shot HSE06": 7.14, "HSE06": 7.15}, {"member": "n = 2", "note": "ZrO2's free Pbcn crystal isn't quite a minimum in r²SCAN+rVV10. The bare film that its change counts from is only metastable, 0.59 J/m² over one that has left the phase, in r²SCAN+rVV10.", "r²SCAN+rVV10": 6.23, "one-shot HSE06": 6.99, "HSE06": 6.95}], "agreement": {"margin": 0.05, "all methods": {"on_each_member's_sign": {"agree": 2, "disagree": 0}, "on_each_pair's_order": {"agree": 1, "disagree": 0}}, "one-shot HSE06 against r²SCAN+rVV10": {"on_each_member's_sign": {"agree": 2, "disagree": 0}, "on_each_pair's_order": {"agree": 1, "disagree": 0}, "mean_difference": 0.755, "mean_absolute_difference_as_percent_of_the_mean_size": 12.0, "mean_absolute_difference_in_changes_between_members_as_percent_of_their_mean_size": 6.2}, "HSE06 against r²SCAN+rVV10": {"on_each_member's_sign": {"agree": 2, "disagree": 0}, "on_each_pair's_order": {"agree": 1, "disagree": 0}, "mean_difference": 0.74, "mean_absolute_difference_as_percent_of_the_mean_size": 11.7, "mean_absolute_difference_in_changes_between_members_as_percent_of_their_mean_size": 25.0}}}, {"quantity": "the energy of the change from the bare film, against free H2O at 0 K, in eV for each (H2O taken up)", "methods_and_checks": ["Single points, in VASP unless another code is named, on r²SCAN+rVV10 structures that the learned potential PET-MAD searched, at 0 K with static nuclei. One-shot HSE06 is HSE06's energy and levels on r²SCAN+rVV10's orbitals, without self-consistency. r²SCAN+rVV10's adsorption energies of water, with no vibrations, against 10 heats measured on oxides' powders: 39% off on average (our mark is 25%), and 10 are too large in size; the changes between them are 59% off (mark 50%), and 26 of 33 go the right way. This missed our marks. r²SCAN+rVV10's adsorption energies of water and ammonia, with no vibrations, against 6 from thermal desorption off single faces of TiO2 and MgO: 24% off on average (our mark is 25%), and 5 are too large in size; the changes between them are 40% off (mark 50%), and 6 of 6 go the right way. This met our marks. r²SCAN+rVV10's surface energies with water, against 7 measured on powders: 62% off on average (our mark is 25%), and 0 are too large in size; the changes between them are 92% off (mark 50%), and 13 of 17 go the right way. This missed our marks. A search with twice the effort, from another seed, found a lower form, by over 0.02 J/m², in 3 of 34 films with an ending or moved ions that keep their phase. The largest gain was 0.09 J/m², or 8% of their mean surface energy. The records give the forms so found, but a film with no such start may have missed as much."], "members": [{"member": "n = 1", "note": "ZrO2's free Pbcn crystal isn't quite a minimum in r²SCAN+rVV10. It was cut through a plane of cations, which left at least one face grooved or stepped, with its outer plane only partly filled. Its layers here are equal groups of cations in order of their heights as cut, and one may span two planes. It lies on another cut of the crystal than the one that breaks the fewest bonds, on which it ended higher or left its phase. Like films may lie on either cut, and a difference between them can be mainly due to that. The bare film that its change counts from lies on another cut of the crystal, so that change includes rearranging the film from one cut to the other. The bare film that its change counts from is only metastable, 0.59 J/m² over one that has left the phase, in r²SCAN+rVV10.", "r²SCAN+rVV10": -2.486, "r²SCAN": -2.396, "PBEsol": -2.3, "LDA": -2.656, "one-shot HSE06": -2.465, "HSE06": -2.454}, {"member": "n = 2", "note": "ZrO2's free Pbcn crystal isn't quite a minimum in r²SCAN+rVV10. The bare film that its change counts from is only metastable, 0.59 J/m² over one that has left the phase, in r²SCAN+rVV10.", "r²SCAN+rVV10": -2.184, "r²SCAN": -2.009, "PBEsol": -1.862, "LDA": -2.315, "one-shot HSE06": -1.803, "HSE06": -1.8}], "agreement": {"margin": 0.03, "all methods": {"on_each_member's_sign": {"agree": 2, "disagree": 0}, "on_each_pair's_order": {"agree": 1, "disagree": 0}}, "r²SCAN against r²SCAN+rVV10": {"on_each_member's_sign": {"agree": 2, "disagree": 0}, "on_each_pair's_order": {"agree": 1, "disagree": 0}, "mean_difference": 0.133, "mean_absolute_difference_as_percent_of_the_mean_size": 5.7, "mean_absolute_difference_in_changes_between_members_as_percent_of_their_mean_size": 28.1}, "PBEsol against r²SCAN+rVV10": {"on_each_member's_sign": {"agree": 2, "disagree": 0}, "on_each_pair's_order": {"agree": 1, "disagree": 0}, "mean_difference": 0.254, "mean_absolute_difference_as_percent_of_the_mean_size": 10.9, "mean_absolute_difference_in_changes_between_members_as_percent_of_their_mean_size": 45.0}, "LDA against r²SCAN+rVV10": {"on_each_member's_sign": {"agree": 2, "disagree": 0}, "on_each_pair's_order": {"agree": 1, "disagree": 0}, "mean_difference": -0.15, "mean_absolute_difference_as_percent_of_the_mean_size": 6.4, "mean_absolute_difference_in_changes_between_members_as_percent_of_their_mean_size": 12.9}, "one-shot HSE06 against r²SCAN+rVV10": {"on_each_member's_sign": {"agree": 2, "disagree": 0}, "on_each_pair's_order": {"agree": 1, "disagree": 0}, "mean_difference": 0.201, "mean_absolute_difference_as_percent_of_the_mean_size": 8.6, "mean_absolute_difference_in_changes_between_members_as_percent_of_their_mean_size": 119.2}, "HSE06 against r²SCAN+rVV10": {"on_each_member's_sign": {"agree": 2, "disagree": 0}, "on_each_pair's_order": {"agree": 1, "disagree": 0}, "mean_difference": 0.208, "mean_absolute_difference_as_percent_of_the_mean_size": 8.9, "mean_absolute_difference_in_changes_between_members_as_percent_of_their_mean_size": 116.6}}}, {"quantity": "the mean surface stress, in N/m", "methods_and_checks": ["Single points, in VASP unless another code is named, on r²SCAN+rVV10 structures that the learned potential PET-MAD searched, at 0 K with static nuclei. One-shot HSE06 is HSE06's energy and levels on r²SCAN+rVV10's orbitals, without self-consistency. It hasn't been checked against measurements. A search with twice the effort, from another seed, found a lower form, by over 0.02 J/m², in 3 of 34 films with an ending or moved ions that keep their phase. The largest gain was 0.09 J/m², or 8% of their mean surface energy. The records give the forms so found, but a film with no such start may have missed as much."], "members": [{"member": "n = 1", "note": "ZrO2's free Pbcn crystal isn't quite a minimum in r²SCAN+rVV10. It was cut through a plane of cations, which left at least one face grooved or stepped, with its outer plane only partly filled. Its layers here are equal groups of cations in order of their heights as cut, and one may span two planes. It lies on another cut of the crystal than the one that breaks the fewest bonds, on which it ended higher or left its phase. Like films may lie on either cut, and a difference between them can be mainly due to that. The bare film that its change counts from lies on another cut of the crystal, so that change includes rearranging the film from one cut to the other. The bare film that its change counts from is only metastable, 0.59 J/m² over one that has left the phase, in r²SCAN+rVV10.", "r²SCAN+rVV10": 0.27}, {"member": "n = 2", "note": "ZrO2's free Pbcn crystal isn't quite a minimum in r²SCAN+rVV10. The bare film that its change counts from is only metastable, 0.59 J/m² over one that has left the phase, in r²SCAN+rVV10.", "r²SCAN+rVV10": 4.37}]}]}